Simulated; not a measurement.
{"formula": "Sr2Cu3GaAl4", "space_group": "P-4m2", "property": "plasma frequency and Fermi velocity", "method": {"name": "r²SCAN", "program": "The DFT code and BoltzTraP2 26.3.1", "known_error": "In our tests on 28 metals, its plasma frequencies missed the measured ones by 13% in the median and were mostly too high, most of all in the magnets Fe and FeSn, at 1.7 and 2.6 times the measured."}, "notes": ["BoltzTraP2 interpolated the bands from 1650 irreducible k-points. The sums over the Fermi surface are at 300 K, without spin–orbit coupling. The plasma frequency is Drude's, unscreened. All electrons are taken to have one mean free path λ, which isn't calculated. Correlations that make electrons heavier are left out."], "values": {"plasma_frequency_eV": 5.07, "rms_fermi_velocity_1e5_m_per_s": 6.64, "resistivity_times_mean_free_path_1e-16_ohm_m2": 13.2, "lowest_plasma_frequency_eV": 3.58, "highest_plasma_frequency_eV": 5.66, "resistivity_times_mean_free_path_along_best_axis_1e-16_ohm_m2": 10.5, "resistivity_times_mean_free_path_along_worst_axis_1e-16_ohm_m2": 26.9}, "structure": {"cell": {"a": 4.291, "c": 10.601}, "sites": [["Sr", "2g", 0, 0.5, 0.2509], ["Cu", "1a", 0, 0, 0], ["Cu", "2g", 0, 0.5, 0.6256], ["Ga", "1b", 0.5, 0.5, 0], ["Al", "1c", 0.5, 0.5, 0.5], ["Al", "1d", 0, 0, 0.5], ["Al", "2g", 0, 0.5, 0.8651]], "relaxed_in": "r²SCAN", "starting_structure": "a calculated one from the Alexandria database"}, "ground_state": {"method": "r²SCAN", "program": "dft", "energy_above_hull_meV_per_atom": 98, "magnetic_order": "none"}, "notes_on_the_results": {"notes": ["The plasma frequency is 5.66 eV in the ab plane and 3.58 along c, with a root mean square of 5.07. On their own k-mesh, these sums have 0.43 states per eV and atom at the Fermi level.", "The resistivity times λ is 10.5 × 10⁻¹⁶ Ω m² in the ab plane and 26.9 along c, with a harmonic mean of 13.2."]}, "run_times": {"this_property": ["r²SCAN single point with band energies (10 atoms, 256 k-points, bands at 50 k-points): 24 s on 4 vCPUs (AMD EPYC).", "r²SCAN single point with band energies, 9 runs (10 atoms, 256 k-points): from 9 s (bands at 115 k-points) to 27 s (bands at 680 k-points) on 16 vCPUs (AMD EPYC), summing to 2.8 min.", "BoltzTraP2, band interpolation and Boltzmann transport, 5 runs (10 atoms, 6 bands): from 6 s (50 irreducible k-points) to 24 s (1,650 irreducible k-points) on 4 vCPUs (AMD EPYC), summing to 56 s.", "Together these used 51 vCPU-minutes."]}}